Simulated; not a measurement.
{"formula": "Pd8Au2Al", "space_group": "C2/m", "property": "orbital make-up of the electronic states", "method": {"name": "r²SCAN, with Löwdin's projections of the states", "program": "our DFT code", "known_error": "In our tests on 61 crystals, our DFT code and VASP agreed within 0.05 eV on a centre and 1 point on a share nine times in ten, but another choice of orbitals often changes a share by 10 to 60% of itself, and typically moves a centre by 0.1 eV, or by 0.3 for an early metal's d and 0.7 for a metal's p."}, "notes": ["Our DFT code projects the states on free atoms' orbitals, made orthogonal by Löwdin's method, and our own script averages over energy, so counts and shares are approximate.", "A shell's centre is the mean energy of the middle 80% of its filled states, over all its element's atoms, and its marks are the means around their 10% and 90% points. Its count includes its share of the bonds, so a formally empty shell has one too.", "Energies are from the Fermi level, and states are counted down to −12 eV, or −17 for Al 3p. A shell may have gaps between its marks, so its centre is a mean and needn't be a level. Weight in a distant band can pull a mark far out, and the centre too.", "Densities of states are of both spins, and are converged to about 5%, except beside narrow peaks and in dips. Those at the Fermi level are averaged over about 0.1 eV, so beside a steep edge they take in its tail.", "The rest of the states lies in shells that aren't named, such as most elements' outer s, or in no orbital, as between the atoms. Most metals' empty p shells aren't projected on, so their neighbours' counts and shares take in part of that weight.", "These states are calculated without spin–orbit coupling, which would split Au 5d."], "structure": {"cell": {"a": 14.1, "b": 3.95, "c": 6.264, "beta": 106.29}, "sites": [["Pd", "4i", 0.0871, 0, 0.4405], ["Pd", "4i", 0.1768, 0, 0.9084], ["Pd", "4i", 0.3691, 0, 0.8297], ["Pd", "4i", 0.4563, 0, 0.2713], ["Au", "4i", 0.2746, 0, 0.3614], ["Al", "2a", 0, 0, 0]], "relaxed_in": "r²SCAN", "starting_structure": "a calculated one from the Alexandria database"}, "values": {"filled_shells": {"Pd 4d": {"electrons_per_atom": 9.3, "centre_eV": -2.46, "lower_mark_eV": -4.7, "upper_mark_eV": -0.6}, "Au 5d": {"electrons_per_atom": 9.7, "centre_eV": -4.04, "lower_mark_eV": -5.6, "upper_mark_eV": -1.4}, "Al 3p": {"electrons_per_atom": 1.9, "centre_eV": -3.85, "lower_mark_eV": -5.6, "upper_mark_eV": -1.4}}, "states_at_the_fermi_level_per_eV_per_atom": 0.85, "mean_states_per_eV_per_atom_in_ranges_from_the_fermi_level": {"−1.5 to 0 eV": 1.6, "−0.3 to 0 eV": 1.23, "0 to 0.3 eV": 0.49, "0 to 1.5 eV": 0.32}, "shares_at_the_fermi_level_percent": {"Pd 4d": 86, "Au 5d": 5, "Al 3p": 2, "the rest": 8}, "states_at_the_fermi_level_per_eV_per_atom_of_its_element": {"Pd 4d": 1.0, "Au 5d": 0.22, "Al 3p": 0.15}}, "ground_state": {"method": "r²SCAN", "program": "our DFT code", "energy_above_hull_meV_per_atom": 6, "magnetic_order": "none"}, "notes_on_the_results": {"notes": ["Within 1.5 eV of the Fermi level the density of states, per eV and atom and averaged over about 0.1 eV, is highest (1.88) at −1.05 eV. Within 1.5 eV of the Fermi level it is lowest (0.25) at +0.85 eV."]}, "run_times": {"this_property": ["Our DFT code, r²SCAN single point with density of states (11 atoms, 486 k-points, 3,179-point k-mesh for the density of states): 58 s on 16 vCPUs (AMD EPYC)."]}}